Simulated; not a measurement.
{"formula": "Na2MnAlS4", "space_group": "I-4", "property": "magnetic ground state among collinear orders", "method": {"name": "r²SCAN", "program": "dft", "known_error": "On insulators without a U in our tests, it told rightly whether a magnet has a net moment or is an antiferromagnet in 124 of 135, missed measured ordered moments by 0.4 μB on average, and gave an order to 9 of 22 that really have none. Its competing phases and elements may have used any of our builds. Put on one zero, their energies agreed within 0.13 meV per atom in nine of ten, but about one magnetic run in fifty ended in another state."}, "notes": ["The moments are spins alone, and a site's is that within a sphere whose radius is about 0.4 of its atom's shortest bond."], "caution": "Some of these results are doubtful; see the notes after them.", "values": {"magnetic_order": "antiferromagnetic", "kind_of_order_is_decided_in_this_method": true, "net_moment_μB_per_formula_unit": 0.0, "site_moments_μB": {"Mn": [3.53, -3.53]}, "list_of_orders": [{"order": "the ground state's order (spins opposed in half of the Mn–Mn pairs at 6.12 Å and all at 6.59 Å)", "energy_meV_per_magnetic_atom": -10.6}, {"order": "spins opposed in half of the Mn–Mn pairs at 6.12 Å and half at 6.59 Å", "energy_meV_per_magnetic_atom": -5.6}, {"order": "parallel spins", "energy_meV_per_magnetic_atom": 0}, {"order": "spins opposed in all of the Mn–Mn pairs at 6.12 Å and none at 6.59 Å", "energy_meV_per_magnetic_atom": 0.2}]}, "structure": {"cell": {"a": 6.587, "c": 7.95}, "sites": [["Na", "2a", 0, 0, 0], ["Na", "2c", 0, 0.5, 0.25], ["Mn", "2b", 0, 0, 0.5], ["Al", "2d", 0, 0.5, 0.75], ["S", "8g", 0.1824, 0.266, 0.6075]], "relaxed_in": "r²SCAN", "starting_structure": "a calculated one from the Alexandria database"}, "ground_state": {"method": "r²SCAN", "program": "dft", "energy_above_hull_meV_per_atom": 67}, "notes_on_the_results": {"notes": ["By their coarse meshes of k-points, the list's energies can be several meV off.", "Spins are opposed in half of the Mn–Mn pairs at 6.12 Å and in all at 6.59 Å. The spins form alternating (110) layers, 4.7 Å apart. With its spins parallel, the net moment is 4.00 μB per formula unit, which counts the spin outside the spheres too.", "This is the lowest state found from four collinear starts. The list's distances and energies, per Mn, are from rougher runs with fewer k-points, on the structure relaxed from parallel spins. With the full k-points, and relaxed only where that promised a gain, this state lies 10.6 meV per Mn below parallel spins. Relaxing this order promised next to no gain, so its structure is the one to which the parallel start relaxed.", "Without a U, the gap in r²SCAN of a compound with moments on an open d shell can be several times too narrow."]}}